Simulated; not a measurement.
{"material": "V₂H on GaN(0001)", "family": "contacts to nitride semiconductors", "design": {"semiconductor": "GaN", "face": "(0001)", "contact": "V2H"}, "name": "V₂H on GaN(0001)", "semiconductor": "GaN", "semiconductor_face": "(0001)", "contact": "V2H", "contact_structure": "relaxed from COD 2300580", "contact_space_group": "C2/m", "spin": "none, so any magnetic order is left out", "terminating_element": null, "segregated_element": null, "method": "Periodic cells of alternating semiconductor and contact, each with two interfaces and its own orientation of the contact, which takes the strain. The learned potential PET-MAD chose each cell's endings and arrangement. Our DFT code then relaxed all but the semiconductor's middle in r²SCAN (PAW, 480 eV). A barrier joins r²SCAN's Fermi level to the bulk's HSE06 band edges through the electrostatic potential in that middle, with spin–orbit coupling in the valence edge. It is the named face's, and the interface energy is the mean of that face's and the opposite one's. The interface energy is against the bulk semiconductor and the strained contact, whose strain energy is the learned potential's, at the chemical potentials given, and against the pure element for any added atoms. A relaxation has settled once its forces are under 0.12 eV/Å and the next step promises under 0.03 eV, or once they are under 0.35 eV/Å and two steps have gained under 0.03 eV.", "check_against_measurements": {"summary": "This method failed its comparison with measurements on such contacts. Against published electron barriers of 13 contacts on GaN and AlN, it was 1.16 eV off (root mean square), though studies of n-type and p-type layers differ by more than that among themselves. Within one study, the difference between two contacts was 1.00 eV off, which is worse than the 0.42 eV of predicting none. AlGaN₂, BN, most compounds and interface energies are unchecked. That comparison came before the search was made to favour stoichiometric faces, and a rerun of most of its cases was still worse than predicting none. The calculated gaps of GaN and AlN are 3.15 and 5.61 eV, against a measured 3.43 (Liu et al., MRS Proceedings) and 6.02 (Physical Review B 82, 075208, 2010). So these values are this method's, and aren't known to be a real contact's.", "properties": {}}, "notes": ["on this polar face the barrier is rough, as the potential's slope in the semiconductor's middle is followed in a straight line to the face", "every interface is clean and at 0 K; the search lets the outer 3 to 4 Å of each crystal mix, which for a reactive metal can take up most or all of the contact, as that may be only 11 Å thick", "the search is short and can miss the lowest arrangement, and the barriers have no image lowering or band bending", "the k-mesh is shifted to leave out the zone's centre, so states at a band's very edge aren't sampled; a negative barrier means that the Fermi level lies in the band, and its size is rough", "VASP supplied the band edges' small steps from the k-mesh to the true extrema, and the spin–orbit shift", "the search could add or remove outer atoms, so the element that meets the contact needn't be the one that usually ends this face"], "caution": "Some of these results are doubtful; see the notes after them.", "electron_barrier_eV": 0.97, "hole_barrier_eV": 2.18, "hse06_band_gap_eV": 3.15, "interface_energy_J_per_m2": -0.15, "values_are": "means over the cells", "cells_without_a_result": 0, "barrier_standard_error_eV": 0.16, "barrier_standard_error_is": "from the 0.27 eV by which such a contact's cells usually scatter", "chemical_potentials_against_the_elements_eV": {"Ga": -0.65, "N": -0.65, "V": -0.13, "H": -0.27}, "cells": [{"contact_face": "(110)", "contact_strains_percent": [4.8, 0.7], "area_angstrom2": 61.6, "formula": "H24Ga56N62V57", "electron_barrier_eV": 0.78, "hole_barrier_eV": 2.38, "interface_energy_J_per_m2": -0.28, "rough_electron_barrier_at_the_opposite_face_eV": 0.51, "k_mesh": [6, 2, 1], "largest_force_eV_per_angstrom": 0.111, "relaxation_settled": true, "thickest_mixed_layer_angstrom": 2.8, "contact_atoms": 81, "contact_atoms_over_3.6_angstrom_from_the_semiconductors": 28, "structure_from_the_learned_potential": {"lattice_angstrom": [[0.0, 5.523, 0.0], [-11.159, -2.761, 0.0], [1.431, -1.918, 35.189]], "species": ["H", "H", "H", "H", "H", "H", "V", "V", "V", "H", "V", "V", "H", "V", "V", "V", "H", "V", "V", "N", "N", "N", "N", "H", "N", "V", "V", "N", "V", "V", "V", "V", "V", "Ga", "Ga", "Ga", "Ga", "Ga", "Ga", "Ga", "N", "N", "N", "N", "N", "N", "N", "Ga", "Ga", "Ga", "Ga", "Ga", "Ga", "Ga", "N", "N", "N", "N", "N", "N", "N", "Ga", "Ga", "Ga", "Ga", "Ga", "Ga", "Ga", "N", "N", "N", "N", "N", "N", "N", "Ga", "Ga", "Ga", "Ga", "Ga", "Ga", "Ga", "N", "N", "N", "N", "N", "N", "N", "Ga", "Ga", "Ga", "Ga", "Ga", "Ga", "Ga", "N", "N", "N", "N", "N", "N", "N", "Ga", "Ga", "Ga", "Ga", "Ga", "Ga", "Ga", "N", "N", "N", "N", "N", "N", "N", "Ga", "Ga", "Ga", "Ga", "Ga", "Ga", "Ga", "N", "N", "N", "Ga", "N", "Ga", "Ga", "Ga", "N", "Ga", "Ga", "N", "Ga", "N", "N", "N", "N", "V", "V", "H", "N", "V", "V", "V", "N", "N", "V", "V", "V", "V", "V", "H", "N", "H", "H", "V", "V", "V", "V", "V", "V", "V", "V", "V", "V", "H", "H", "H", "H", "H", "V", "V", "V", "V", "V", "V", "V", "V", "V", "V", "H", "H", "H", "H", "H", "V", "V", "V", "V", "V", "V", "V", "V", "V", "V"], "cartesian_positions_angstrom": [[-3.04, 4.289, -16.344], [-10.7, -0.638, -15.956], [-5.562, 0.615, -15.977], [-0.846, 3.902, -15.882], [-9.82, 2.81, -15.646], [-7.72, -1.053, -15.617], [-5.346, 2.019, -14.924], [-7.348, 0.633, -14.928], [-3.196, 3.351, -14.749], [-4.192, -0.481, -14.766], [-0.913, -0.197, -14.674], [-9.418, -0.69, -14.683], [-5.676, 3.75, -14.474], [-3.04, 0.741, -13.997], [-7.411, 3.334, -14.031], [-9.678, 1.898, -13.938], [-2.296, 4.623, -13.825], [-0.717, 2.375, -13.564], [-5.287, -0.448, -13.137], [-6.295, 1.446, -13.193], [-0.013, 0.406, -13.051], [-2.638, 2.393, -13.064], [-9.951, 0.179, -12.981], [-6.973, -0.903, -12.743], [-8.525, 2.55, -12.541], [-8.015, 0.634, -12.339], [-4.529, 1.972, -12.261], [-3.711, 0.171, -12.159], [-2.787, 4.0, -12.033], [-9.705, -1.558, -11.986], [-0.008, 4.204, -11.931], [-1.701, 0.906, -11.864], [-6.894, 3.153, -11.733], [-4.975, 4.131, -10.24], [-9.533, 2.008, -10.033], [-0.071, 2.021, -10.032], [-8.051, -0.856, -10.023], [-2.963, 2.139, -10.003], [-6.434, 1.556, -9.989], [-1.503, 4.639, -9.942], [-4.798, -0.978, -8.24], [-0.003, 1.883, -8.093], [-3.177, 1.866, -8.096], [-9.55, 1.872, -8.09], [-7.986, -0.918, -8.082], [-6.367, 1.772, -8.068], [-1.579, 4.628, -8.044], [-3.229, -0.007, -7.522], [-7.952, 2.755, -7.445], [-4.784, 2.743, -7.46], [-11.142, -2.718, -7.434], [-6.356, -0.062, -7.454], [-9.562, 0.027, -7.443], [-1.587, 2.779, -7.403], [-9.562, 0.008, -5.508], [-6.366, -0.018, -5.516], [-7.963, 2.759, -5.509], [-3.204, -0.001, -5.558], [-4.784, 2.759, -5.523], [0.004, 0.013, -5.504], [-1.595, 2.766, -5.486], [0.006, 1.851, -4.849], [-7.967, -0.922, -4.86], [-9.562, 1.848, -4.856], [-4.776, -0.927, -4.859], [-6.372, 1.83, -4.864], [-1.603, 4.618, -4.866], [-3.194, 1.832, -4.865], [0.0, 1.841, -2.917], [-7.971, -0.92, -2.917], [-9.565, 1.841, -2.917], [-4.783, -0.92, -2.917], [-6.377, 1.841, -2.917], [-1.594, 4.602, -2.917], [-3.188, 1.841, -2.917], [-9.565, 0.0, -2.277], [-6.377, 0.0, -2.277], [-7.971, 2.761, -2.277], [-3.188, 0.0, -2.277], [-4.783, 2.761, -2.277], [0.0, 0.0, -2.277], [-1.594, 2.761, -2.277], [-9.565, 0.0, -0.32], [-6.377, 0.0, -0.32], [-7.971, 2.761, -0.32], [-3.188, 0.0, -0.32], [-4.783, 2.761, -0.32], [0.0, 0.0, -0.32], [-1.594, 2.761, -0.32], [0.0, 1.841, 0.32], [-7.971, -0.92, 0.32], [-9.565, 1.841, 0.32], [-4.783, -0.92, 0.32], [-6.377, 1.841, 0.32], [-1.594, 4.602, 0.32], [-3.188, 1.841, 0.32], [0.0, 1.841, 2.277], [-7.971, -0.92, 2.277], [-9.565, 1.841, 2.277], [-4.783, -0.92, 2.277], [-6.377, 1.841, 2.277], [-1.594, 4.602, 2.277], [-3.188, 1.841, 2.277], [-9.565, 0.0, 2.917], [-6.377, 0.0, 2.917], [-7.971, 2.761, 2.917], [-3.188, 0.0, 2.917], [-4.783, 2.761, 2.917], [0.0, 0.0, 2.917], [-1.594, 2.761, 2.917], [-9.561, 0.003, 4.888], [-6.37, 0.014, 4.909], [-7.969, 2.75, 4.879], [-3.18, 0.002, 4.884], [-4.796, 2.759, 4.884], [0.009, -0.002, 4.876], [-1.62, 2.754, 4.887], [-0.012, 1.843, 5.467], [-7.966, -0.943, 5.473], [-9.56, 1.85, 5.506], [-4.762, -0.93, 5.483], [-6.38, 1.87, 5.54], [-1.582, 4.6, 5.484], [-3.222, 1.835, 5.533], [-1.568, 4.598, 7.447], [-7.937, -0.976, 7.443], [-3.263, 1.83, 7.509], [-0.01, 0.025, 8.075], [-9.582, 1.848, 7.493], [-4.785, 2.811, 8.334], [-9.521, -0.026, 7.974], [-6.355, -0.01, 7.863], [-11.169, -0.907, 7.428], [-1.649, 2.756, 8.041], [-3.164, -0.034, 8.093], [-6.395, 1.858, 7.574], [-8.049, 2.756, 8.321], [-4.758, -0.933, 7.458], [-9.286, -0.357, 9.863], [-1.706, 2.401, 9.923], [-2.934, -0.569, 9.98], [-11.068, -0.56, 10.462], [-6.511, 2.417, 10.379], [0.034, 0.362, 9.8], [-5.345, 0.918, 10.516], [-4.627, -0.835, 10.797], [-9.063, 1.281, 10.831], [-2.362, 0.94, 10.842], [-6.598, -1.397, 11.117], [-11.052, 1.141, 11.224], [-8.566, -1.417, 11.379], [-1.928, 3.737, 11.446], [-10.998, -2.618, 11.813], [-6.643, 0.359, 11.916], [-4.302, 1.906, 11.846], [-3.689, 3.651, 12.11], [-8.572, 0.261, 12.421], [-6.562, 1.854, 12.883], [-11.064, -1.313, 13.024], [-6.153, 3.572, 13.036], [-10.533, 0.383, 13.016], [-3.876, -0.287, 13.1], [-8.371, 2.104, 13.176], [-1.678, 1.408, 13.106], [-8.056, -0.636, 14.127], [-5.723, 1.016, 14.254], [-10.204, -2.258, 14.25], [-1.26, 4.386, 14.188], [-3.486, 2.731, 14.158], [-9.919, -0.535, 14.682], [-8.026, 0.961, 15.002], [-1.273, 0.474, 14.996], [-3.067, 4.396, 14.676], [-5.856, 2.68, 14.892], [-7.625, 2.659, 15.52], [-5.405, -1.198, 15.442], [-9.875, 1.059, 15.53], [-0.902, 2.198, 15.45], [-3.135, 0.503, 15.458], [-7.271, 0.085, 16.567], [-5.003, 1.785, 16.539], [-9.493, -1.582, 16.586], [-0.584, 5.102, 16.654], [-2.786, 3.397, 16.514], [-9.424, 0.123, 17.2], [-7.397, 1.735, 17.356], [-0.152, 1.318, 16.871], [-2.668, -0.433, 17.147], [-4.999, 3.347, 17.407], [-6.843, 3.405, 17.813], [-4.636, -0.446, 17.736], [-9.165, 1.721, 17.95], [-11.34, 0.032, 17.881], [-2.472, 1.177, 17.868], [-6.588, 0.804, 18.894], [-4.313, 2.432, 18.991], [-8.747, -0.836, 18.943], [-11.05, -2.608, 19.111], [-2.113, 4.121, 18.902]]}, "structure_relaxed_in_r2scan": {"lattice_angstrom": [[0.0, 5.523, 0.0], [-11.159, -2.761, 0.0], [1.512, -1.62, 35.21]], "species": ["H", "H", "H", "H", "H", "H", "V", "V", "V", "H", "V", "V", "H", "V", "V", "V", "H", "V", "V", "N", "N", "N", "N", "H", "N", "V", "V", "N", "V", "V", "V", "V", "V", "Ga", "Ga", "Ga", "Ga", "Ga", "Ga", "Ga", "N", "N", "N", "N", "N", "N", "N", "Ga", "Ga", "Ga", "Ga", "Ga", "Ga", "Ga", "N", "N", "N", "N", "N", "N", "N", "Ga", "Ga", "Ga", "Ga", "Ga", "Ga", "Ga", "N", "N", "N", "N", "N", "N", "N", "Ga", "Ga", "Ga", "Ga", "Ga", "Ga", "Ga", "N", "N", "N", "N", "N", "N", "N", "Ga", "Ga", "Ga", "Ga", "Ga", "Ga", "Ga", "N", "N", "N", "N", "N", "N", "N", "Ga", "Ga", "Ga", "Ga", "Ga", "Ga", "Ga", "N", "N", "N", "N", "N", "N", "N", "Ga", "Ga", "Ga", "Ga", "Ga", "Ga", "Ga", "N", "N", "N", "Ga", "N", "Ga", "Ga", "Ga", "N", "Ga", "Ga", "N", "Ga", "N", "N", "N", "N", "V", "V", "H", "N", "V", "V", "V", "N", "N", "V", "V", "V", "V", "V", "H", "N", "H", "H", "V", "V", "V", "V", "V", "V", "V", "V", "V", "V", "H", "H", "H", "H", "H", "V", "V", "V", "V", "V", "V", "V", "V", "V", "V", "H", "H", "H", "H", "H", "V", "V", "V", "V", "V", "V", "V", "V", "V", "V"], "cartesian_positions_angstrom": [[-3.164, 4.266, -16.362], [-10.79, -0.686, -16.077], [-5.634, 0.595, -15.844], [-0.966, 3.82, -15.811], [-9.93, 2.769, -15.6], [-7.674, -1.067, -15.719], [-5.456, 2.047, -14.796], [-7.457, 0.637, -14.869], [-3.274, 3.386, -14.763], [-4.248, -0.491, -14.729], [-0.969, -0.217, -14.694], [-9.738, -0.9, -14.599], [-5.834, 3.802, -14.407], [-3.069, 0.725, -13.982], [-7.621, 3.535, -14.056], [-9.66, 1.826, -13.917], [-2.323, 4.605, -13.813], [-0.791, 2.481, -13.643], [-5.314, -0.452, -13.098], [-6.287, 1.297, -13.105], [0.039, 0.408, -13.14], [-2.718, 2.385, -13.09], [-10.022, 0.162, -12.932], [-7.008, -0.914, -12.665], [-8.449, 2.55, -12.619], [-8.094, 0.575, -12.291], [-4.482, 1.919, -12.129], [-3.685, 0.141, -12.127], [-2.743, 3.988, -12.053], [-9.716, -1.615, -11.977], [-0.122, 4.127, -11.9], [-1.652, 1.037, -11.9], [-6.786, 3.065, -11.841], [-4.926, 4.18, -10.272], [-9.637, 1.965, -10.052], [-0.035, 2.011, -10.041], [-8.019, -1.013, -10.058], [-3.043, 2.003, -9.98], [-6.355, 1.567, -9.996], [-1.578, 4.762, -9.946], [-4.797, -0.957, -8.216], [-0.007, 1.879, -8.086], [-3.177, 1.868, -8.061], [-9.557, 1.859, -8.098], [-7.98, -0.939, -8.105], [-6.368, 1.778, -8.062], [-1.589, 4.635, -8.029], [-3.232, -0.006, -7.499], [-7.957, 2.743, -7.463], [-4.792, 2.76, -7.467], [-11.143, -2.726, -7.442], [-6.367, -0.061, -7.469], [-9.554, 0.014, -7.468], [-1.586, 2.786, -7.414], [-9.561, 0.002, -5.514], [-6.374, -0.016, -5.511], [-7.965, 2.755, -5.505], [-3.204, -0.001, -5.528], [-4.787, 2.762, -5.515], [0.007, 0.012, -5.497], [-1.595, 2.768, -5.477], [0.007, 1.851, -4.86], [-7.97, -0.926, -4.871], [-9.561, 1.84, -4.867], [-4.784, -0.926, -4.865], [-6.374, 1.83, -4.874], [-1.599, 4.618, -4.872], [-3.196, 1.837, -4.872], [0.0, 1.841, -2.917], [-7.971, -0.92, -2.917], [-9.565, 1.841, -2.917], [-4.783, -0.92, -2.917], [-6.377, 1.841, -2.917], [-1.594, 4.602, -2.917], [-3.188, 1.841, -2.917], [-9.565, 0.0, -2.277], [-6.377, 0.0, -2.277], [-7.971, 2.761, -2.277], [-3.188, 0.0, -2.277], [-4.783, 2.761, -2.277], [0.0, 0.0, -2.277], [-1.594, 2.761, -2.277], [-9.565, 0.0, -0.32], [-6.377, 0.0, -0.32], [-7.971, 2.761, -0.32], [-3.188, 0.0, -0.32], [-4.783, 2.761, -0.32], [0.0, 0.0, -0.32], [-1.594, 2.761, -0.32], [0.0, 1.841, 0.32], [-7.971, -0.92, 0.32], [-9.565, 1.841, 0.32], [-4.783, -0.92, 0.32], [-6.377, 1.841, 0.32], [-1.594, 4.602, 0.32], [-3.188, 1.841, 0.32], [0.0, 1.841, 2.277], [-7.971, -0.92, 2.277], [-9.565, 1.841, 2.277], [-4.783, -0.92, 2.277], [-6.377, 1.841, 2.277], [-1.594, 4.602, 2.277], [-3.188, 1.841, 2.277], [-9.565, 0.0, 2.917], [-6.377, 0.0, 2.917], [-7.971, 2.761, 2.917], [-3.188, 0.0, 2.917], [-4.783, 2.761, 2.917], [0.0, 0.0, 2.917], [-1.594, 2.761, 2.917], [-9.56, 0.009, 4.877], [-6.376, -0.009, 4.87], [-7.974, 2.747, 4.858], [-3.174, 0.005, 4.873], [-4.784, 2.76, 4.862], [0.009, 0.006, 4.87], [-1.621, 2.759, 4.879], [-0.01, 1.855, 5.49], [-7.973, -0.949, 5.485], [-9.559, 1.852, 5.538], [-4.76, -0.931, 5.484], [-6.377, 1.85, 5.499], [-1.579, 4.604, 5.506], [-3.223, 1.836, 5.56], [-1.562, 4.607, 7.459], [-7.944, -0.982, 7.446], [-3.271, 1.836, 7.533], [0.007, 0.051, 8.096], [-9.563, 1.853, 7.51], [-4.892, 2.803, 8.331], [-9.512, -0.023, 8.033], [-6.36, -0.014, 7.85], [-11.167, -0.881, 7.431], [-1.656, 2.765, 8.07], [-3.165, -0.036, 8.11], [-6.397, 1.824, 7.437], [-7.96, 2.719, 8.324], [-4.754, -0.932, 7.439], [-9.318, -0.234, 9.943], [-1.709, 2.498, 9.98], [-2.964, -0.47, 10.016], [-11.096, -0.448, 10.59], [-6.534, 2.599, 10.56], [0.011, 0.421, 9.746], [-5.351, 1.116, 10.626], [-4.663, -0.662, 10.858], [-9.079, 1.436, 10.95], [-2.352, 1.021, 10.896], [-6.637, -1.183, 11.201], [-11.072, 1.274, 11.332], [-8.57, -1.225, 11.47], [-1.94, 3.827, 11.537], [-10.963, -2.499, 11.956], [-6.625, 0.533, 12.046], [-4.295, 2.063, 11.974], [-3.72, 3.82, 12.183], [-8.568, 0.409, 12.514], [-6.546, 2.034, 13.015], [-11.07, -1.19, 13.162], [-6.119, 3.748, 13.113], [-10.522, 0.473, 13.103], [-3.892, -0.146, 13.182], [-8.339, 2.248, 13.24], [-1.672, 1.522, 13.169], [-8.028, -0.482, 14.229], [-5.756, 1.155, 14.371], [-10.193, -2.136, 14.344], [-1.273, 4.515, 14.228], [-3.529, 2.864, 14.269], [-9.875, -0.428, 14.805], [-7.901, 1.144, 15.036], [-1.29, 0.614, 15.03], [-3.081, 4.53, 14.758], [-5.449, 2.85, 14.855], [-7.608, 2.856, 15.599], [-5.406, -1.029, 15.563], [-9.856, 1.21, 15.564], [-0.918, 2.337, 15.527], [-3.145, 0.641, 15.531], [-7.276, 0.251, 16.647], [-5.042, 1.948, 16.65], [-9.519, -1.407, 16.641], [-0.586, 5.252, 16.666], [-2.81, 3.566, 16.586], [-9.488, 0.297, 17.265], [-7.232, 1.95, 17.333], [-0.247, 1.445, 17.094], [-2.72, -0.247, 17.224], [-4.982, 3.604, 17.348], [-6.88, 3.637, 17.927], [-4.637, -0.226, 17.853], [-9.142, 1.909, 17.95], [-11.349, 0.266, 17.922], [-2.466, 1.376, 17.907], [-6.61, 1.038, 18.969], [-4.313, 2.689, 19.041], [-8.784, -0.589, 19.019], [-11.074, -2.369, 19.09], [-2.109, 4.382, 18.976]]}}, {"contact_face": "(111)", "contact_strains_percent": [6.8, -0.1], "area_angstrom2": 44.0, "formula": "H21Ga40N46V42", "electron_barrier_eV": 1.24, "hole_barrier_eV": 1.91, "interface_energy_J_per_m2": -0.4, "rough_electron_barrier_at_the_opposite_face_eV": 0.55, "k_mesh": [6, 4, 1], "largest_force_eV_per_angstrom": 0.077, "relaxation_settled": true, "thickest_mixed_layer_angstrom": 1.0, "contact_atoms": 63, "contact_atoms_over_3.6_angstrom_from_the_semiconductors": 29, "structure_from_the_learned_potential": {"lattice_angstrom": [[0.0, 5.523, 0.0], [-7.971, -2.761, 0.0], [0.907, -1.319, 35.886]], "species": ["V", "H", "H", "V", "H", "V", "V", "V", "V", "H", "H", "H", "N", "V", "V", "V", "V", "V", "V", "N", "N", "N", "N", "N", "Ga", "Ga", "Ga", "Ga", "Ga", "N", "N", "N", "N", "N", "Ga", "Ga", "Ga", "Ga", "Ga", "N", "N", "N", "N", "N", "Ga", "Ga", "Ga", "Ga", "Ga", "N", "N", "N", "N", "N", "Ga", "Ga", "Ga", "Ga", "Ga", "N", "N", "N", "N", "N", "Ga", "Ga", "Ga", "Ga", "Ga", "N", "N", "N", "N", "N", "Ga", "Ga", "Ga", "Ga", "Ga", "N", "N", "N", "N", "N", "Ga", "Ga", "Ga", "Ga", "Ga", "N", "N", "N", "Ga", "Ga", "Ga", "N", "N", "Ga", "Ga", "N", "N", "H", "V", "V", "V", "N", "N", "N", "V", "V", "V", "V", "V", "V", "V", "V", "V", "H", "H", "H", "H", "H", "V", "V", "V", "H", "H", "H", "V", "V", "V", "V", "V", "V", "H", "H", "H", "V", "V", "V", "V", "V", "V", "H", "H", "H", "V", "V", "V"], "cartesian_positions_angstrom": [[-5.529, 1.273, -14.745], [-7.471, 1.982, -14.728], [-4.827, 2.94, -14.698], [-0.275, 3.006, -14.7], [-2.214, 3.816, -14.675], [-1.436, -0.008, -14.654], [-4.042, -0.906, -14.677], [-2.856, 2.074, -14.648], [-6.769, -1.845, -14.673], [-5.749, -0.42, -14.437], [-3.911, -1.282, -12.892], [-1.54, -0.227, -12.845], [-6.67, -1.842, -12.754], [-7.609, 2.004, -12.688], [-2.235, 3.427, -12.636], [-0.752, 1.537, -12.645], [-3.476, 0.503, -12.627], [-4.915, 2.667, -12.606], [-6.148, -0.008, -12.529], [-1.58, 2.737, -10.832], [-0.034, 5.502, -10.746], [-3.176, -0.005, -10.72], [-4.765, 2.782, -10.641], [-6.342, 0.027, -10.606], [-3.165, 1.844, -10.059], [-1.577, 4.604, -10.056], [-6.37, 1.878, -10.031], [-7.934, -0.927, -10.037], [-4.747, -0.913, -10.012], [-1.596, 4.59, -8.126], [-3.175, 1.84, -8.123], [-0.008, 1.839, -8.115], [-6.381, 1.854, -8.098], [-4.772, -0.915, -8.086], [-6.376, 0.006, -7.454], [-4.775, 2.761, -7.451], [-3.179, 0.003, -7.45], [-0.005, 5.521, -7.449], [-1.594, 2.761, -7.448], [-6.378, -0.0, -5.516], [-3.183, 0.002, -5.514], [-4.779, 2.759, -5.514], [-0.002, 0.001, -5.515], [-1.593, 2.763, -5.515], [0.002, 1.842, -4.86], [-4.781, -0.92, -4.863], [-6.376, 1.842, -4.862], [-1.593, 4.603, -4.858], [-3.186, 1.842, -4.858], [0.0, 1.841, -2.917], [-4.783, -0.92, -2.917], [-6.377, 1.841, -2.917], [-1.594, 4.602, -2.917], [-3.188, 1.841, -2.917], [-6.377, 0.0, -2.277], [-3.188, 0.0, -2.277], [-4.783, 2.761, -2.277], [0.0, 0.0, -2.277], [-1.594, 2.761, -2.277], [-6.377, 0.0, -0.32], [-3.188, 0.0, -0.32], [-4.783, 2.761, -0.32], [0.0, 0.0, -0.32], [-1.594, 2.761, -0.32], [0.0, 1.841, 0.32], [-4.783, -0.92, 0.32], [-6.377, 1.841, 0.32], [-1.594, 4.602, 0.32], [-3.188, 1.841, 0.32], [0.0, 1.841, 2.277], [-4.783, -0.92, 2.277], [-6.377, 1.841, 2.277], [-1.594, 4.602, 2.277], [-3.188, 1.841, 2.277], [-6.377, 0.0, 2.917], [-3.188, 0.0, 2.917], [-4.783, 2.761, 2.917], [0.0, 0.0, 2.917], [-1.594, 2.761, 2.917], [-6.384, -0.0, 4.878], [-3.177, 0.001, 4.889], [-4.789, 2.748, 4.89], [-0.004, -0.01, 4.895], [-1.595, 2.774, 4.875], [-0.016, 1.84, 5.494], [-4.784, -0.916, 5.454], [-6.388, 1.83, 5.508], [-1.593, 4.597, 5.546], [-3.168, 1.848, 5.493], [-3.164, 1.863, 7.467], [-4.789, -0.932, 7.407], [-7.996, -0.914, 7.427], [-4.762, 2.764, 7.955], [-1.57, 2.758, 8.282], [0.001, 5.564, 8.136], [-6.374, 1.811, 7.548], [-1.597, 4.613, 7.554], [-3.229, 0.02, 8.069], [-6.395, -0.073, 8.089], [-3.675, 0.178, 9.935], [-6.463, -0.62, 9.942], [-1.089, 1.039, 10.163], [-4.81, -1.249, 10.885], [-2.181, -0.405, 11.014], [-7.44, -2.15, 10.873], [-0.408, 4.339, 10.974], [-3.064, 3.343, 11.03], [-5.723, 2.469, 10.981], [-4.006, 1.645, 11.021], [-6.674, 0.762, 11.141], [-1.323, 2.613, 10.976], [-0.508, 4.352, 13.073], [-3.021, 3.498, 13.076], [-5.725, 2.509, 13.085], [-4.498, 0.138, 13.085], [-7.19, -0.794, 13.111], [-1.9, 0.951, 13.092], [-6.668, 0.938, 13.118], [-3.921, 1.855, 13.164], [-1.265, 2.703, 13.182], [-7.429, -2.522, 13.434], [-4.732, -1.585, 13.462], [-3.896, 1.614, 15.158], [-6.559, 0.683, 15.158], [-1.257, 2.532, 15.137], [-5.82, 2.427, 15.137], [-0.528, 4.272, 15.12], [-3.158, 3.344, 15.13], [-5.073, -1.354, 15.207], [-7.749, -2.286, 15.192], [-2.42, -0.445, 15.167], [-3.238, 3.178, 17.148], [-5.903, 2.259, 17.149], [-0.598, 4.104, 17.142], [-5.198, -1.529, 17.155], [-7.86, -2.449, 17.13], [-2.517, -0.624, 17.164], [-4.46, 0.183, 17.175], [-7.132, -0.737, 17.168], [-1.81, 1.093, 17.173], [-2.588, -0.78, 19.165], [-5.26, -1.681, 19.137], [-7.92, -2.629, 19.158], [-4.507, 0.021, 19.16], [-7.232, -0.9, 19.18], [-1.892, 0.941, 19.181], [-3.816, 1.755, 19.173], [-6.515, 0.816, 19.152], [-1.172, 2.649, 19.183]]}, "structure_relaxed_in_r2scan": {"lattice_angstrom": [[0.0, 5.523, 0.0], [-7.971, -2.761, 0.0], [0.955, -1.19, 35.788]], "species": ["V", "H", "H", "V", "H", "V", "V", "V", "V", "H", "H", "H", "N", "V", "V", "V", "V", "V", "V", "N", "N", "N", "N", "N", "Ga", "Ga", "Ga", "Ga", "Ga", "N", "N", "N", "N", "N", "Ga", "Ga", "Ga", "Ga", "Ga", "N", "N", "N", "N", "N", "Ga", "Ga", "Ga", "Ga", "Ga", "N", "N", "N", "N", "N", "Ga", "Ga", "Ga", "Ga", "Ga", "N", "N", "N", "N", "N", "Ga", "Ga", "Ga", "Ga", "Ga", "N", "N", "N", "N", "N", "Ga", "Ga", "Ga", "Ga", "Ga", "N", "N", "N", "N", "N", "Ga", "Ga", "Ga", "Ga", "Ga", "N", "N", "N", "Ga", "Ga", "Ga", "N", "N", "Ga", "Ga", "N", "N", "H", "V", "V", "V", "N", "N", "N", "V", "V", "V", "V", "V", "V", "V", "V", "V", "H", "H", "H", "H", "H", "V", "V", "V", "H", "H", "H", "V", "V", "V", "V", "V", "V", "H", "H", "H", "V", "V", "V", "V", "V", "V", "H", "H", "H", "V", "V", "V"], "cartesian_positions_angstrom": [[-5.532, 1.246, -14.728], [-7.509, 1.899, -14.707], [-4.918, 2.935, -14.636], [-0.276, 2.939, -14.638], [-2.211, 3.744, -14.637], [-1.45, -0.078, -14.621], [-4.079, -0.965, -14.651], [-2.848, 2.01, -14.624], [-6.807, -1.945, -14.683], [-5.851, -0.46, -14.605], [-3.969, -1.299, -12.864], [-1.608, -0.287, -12.812], [-6.689, -1.833, -12.712], [-7.579, 1.985, -12.7], [-2.281, 3.362, -12.669], [-0.739, 1.427, -12.642], [-3.486, 0.499, -12.66], [-4.952, 2.64, -12.628], [-6.081, -0.038, -12.585], [-1.568, 2.745, -10.844], [-0.034, 5.495, -10.742], [-3.17, 0.005, -10.711], [-4.76, 2.79, -10.63], [-6.353, 0.041, -10.619], [-3.173, 1.848, -10.076], [-1.584, 4.603, -10.059], [-6.358, 1.879, -10.044], [-7.927, -0.925, -10.052], [-4.752, -0.898, -10.031], [-1.595, 4.593, -8.111], [-3.174, 1.847, -8.109], [-0.006, 1.842, -8.113], [-6.381, 1.859, -8.083], [-4.776, -0.907, -8.079], [-6.376, 0.011, -7.464], [-4.774, 2.769, -7.461], [-3.181, 0.009, -7.458], [-0.004, 5.524, -7.457], [-1.594, 2.762, -7.453], [-6.378, 0.003, -5.512], [-3.184, 0.005, -5.509], [-4.778, 2.763, -5.508], [-0.002, 0.005, -5.509], [-1.591, 2.766, -5.508], [0.002, 1.844, -4.864], [-4.781, -0.917, -4.87], [-6.375, 1.844, -4.87], [-1.593, 4.606, -4.864], [-3.186, 1.844, -4.865], [0.0, 1.841, -2.917], [-4.783, -0.92, -2.917], [-6.377, 1.841, -2.917], [-1.594, 4.602, -2.917], [-3.188, 1.841, -2.917], [-6.377, 0.0, -2.277], [-3.188, 0.0, -2.277], [-4.783, 2.761, -2.277], [0.0, 0.0, -2.277], [-1.594, 2.761, -2.277], [-6.377, 0.0, -0.32], [-3.188, 0.0, -0.32], [-4.783, 2.761, -0.32], [0.0, 0.0, -0.32], [-1.594, 2.761, -0.32], [0.0, 1.841, 0.32], [-4.783, -0.92, 0.32], [-6.377, 1.841, 0.32], [-1.594, 4.602, 0.32], [-3.188, 1.841, 0.32], [0.0, 1.841, 2.277], [-4.783, -0.92, 2.277], [-6.377, 1.841, 2.277], [-1.594, 4.602, 2.277], [-3.188, 1.841, 2.277], [-6.377, 0.0, 2.917], [-3.188, 0.0, 2.917], [-4.783, 2.761, 2.917], [0.0, 0.0, 2.917], [-1.594, 2.761, 2.917], [-6.383, 0.001, 4.864], [-3.171, 0.0, 4.875], [-4.785, 2.748, 4.866], [0.004, -0.011, 4.877], [-1.595, 2.774, 4.86], [-0.017, 1.835, 5.499], [-4.782, -0.925, 5.458], [-6.378, 1.834, 5.527], [-1.581, 4.595, 5.556], [-3.171, 1.851, 5.504], [-3.16, 1.858, 7.455], [-4.79, -0.942, 7.391], [-7.998, -0.924, 7.413], [-4.748, 2.761, 8.053], [-1.566, 2.752, 8.28], [0.017, 5.56, 8.198], [-6.358, 1.811, 7.525], [-1.589, 4.614, 7.533], [-3.226, 0.014, 8.031], [-6.399, -0.074, 8.042], [-3.718, 0.114, 9.908], [-6.484, -0.684, 9.905], [-1.128, 1.027, 10.067], [-4.831, -1.313, 10.854], [-2.232, -0.441, 11.035], [-7.505, -2.184, 10.83], [-0.458, 4.302, 10.991], [-3.109, 3.295, 11.019], [-5.774, 2.417, 11.006], [-4.026, 1.605, 10.997], [-6.719, 0.7, 11.089], [-1.371, 2.575, 10.971], [-0.53, 4.335, 13.057], [-3.08, 3.492, 13.062], [-5.78, 2.492, 13.062], [-4.522, 0.144, 13.061], [-7.201, -0.781, 13.099], [-1.92, 0.958, 13.097], [-6.682, 0.929, 13.167], [-3.929, 1.848, 13.211], [-1.287, 2.694, 13.191], [-7.506, -2.513, 13.366], [-4.821, -1.575, 13.41], [-3.893, 1.624, 15.164], [-6.555, 0.713, 15.159], [-1.247, 2.536, 15.158], [-5.841, 2.447, 15.138], [-0.562, 4.282, 15.145], [-3.181, 3.352, 15.138], [-5.106, -1.346, 15.182], [-7.777, -2.287, 15.179], [-2.454, -0.439, 15.156], [-3.236, 3.204, 17.133], [-5.894, 2.292, 17.134], [-0.589, 4.122, 17.13], [-5.177, -1.513, 17.148], [-7.851, -2.434, 17.131], [-2.512, -0.601, 17.144], [-4.464, 0.205, 17.144], [-7.132, -0.719, 17.132], [-1.812, 1.126, 17.141], [-2.563, -0.722, 19.121], [-5.246, -1.627, 19.106], [-7.902, -2.572, 19.102], [-4.47, 0.064, 19.1], [-7.17, -0.877, 19.134], [-1.86, 0.989, 19.128], [-3.797, 1.8, 19.114], [-6.508, 0.851, 19.095], [-1.16, 2.696, 19.133]]}}, {"contact_face": "(20-1)", "contact_strains_percent": [3.9, -1.5], "area_angstrom2": 70.4, "formula": "H30Ga64N74V62", "electron_barrier_eV": 0.89, "hole_barrier_eV": 2.26, "interface_energy_J_per_m2": 0.22, "rough_electron_barrier_at_the_opposite_face_eV": 0.8, "depth_of_the_deepest_atom_whose_bonding_differs_from_the_bulks_angstrom": 5.1, "k_mesh": [4, 2, 1], "largest_force_eV_per_angstrom": 0.087, "relaxation_settled": true, "thickest_mixed_layer_angstrom": 1.5, "contact_atoms": 92, "contact_atoms_over_3.6_angstrom_from_the_semiconductors": 34, "structure_from_the_learned_potential": {"lattice_angstrom": [[-6.377, 0.0, 0.0], [3.188, -11.045, 0.0], [-3.923, 2.223, 34.627]], "species": ["V", "V", "V", "V", "V", "H", "H", "H", "H", "H", "V", "V", "V", "V", "V", "N", "V", "H", "V", "V", "H", "V", "H", "V", "N", "H", "H", "V", "V", "V", "V", "N", "N", "N", "N", "N", "N", "N", "N", "Ga", "Ga", "Ga", "Ga", "Ga", "Ga", "Ga", "Ga", "N", "N", "N", "N", "N", "N", "N", "N", "Ga", "Ga", "Ga", "Ga", "Ga", "Ga", "Ga", "Ga", "N", "N", "N", "N", "N", "N", "N", "N", "Ga", "Ga", "Ga", "Ga", "Ga", "Ga", "Ga", "Ga", "N", "N", "N", "N", "N", "N", "N", "N", "Ga", "Ga", "Ga", "Ga", "Ga", "Ga", "Ga", "Ga", "N", "N", "N", "N", "N", "N", "N", "N", "Ga", "Ga", "Ga", "Ga", "Ga", "Ga", "Ga", "Ga", "N", "N", "N", "N", "N", "N", "N", "N", "Ga", "Ga", "Ga", "Ga", "Ga", "Ga", "Ga", "Ga", "N", "N", "N", "N", "N", "N", "N", "N", "Ga", "Ga", "Ga", "Ga", "Ga", "Ga", "Ga", "Ga", "N", "N", "Ga", "Ga", "Ga", "N", "Ga", "N", "N", "Ga", "Ga", "N", "N", "N", "Ga", "Ga", "N", "V", "V", "V", "N", "N", "N", "N", "N", "V", "V", "V", "V", "V", "N", "N", "H", "H", "V", "H", "V", "V", "V", "V", "H", "H", "V", "V", "V", "V", "V", "H", "H", "H", "H", "H", "V", "V", "V", "V", "V", "V", "V", "V", "V", "V", "H", "H", "H", "H", "H", "V", "V", "V", "V", "V", "V", "V", "V", "V", "V", "H", "H", "H", "H", "H", "V", "V", "V", "V", "V"], "cartesian_positions_angstrom": [[-0.471, -4.772, -15.388], [-2.389, -2.404, -15.265], [-2.95, -9.124, -15.148], [1.493, -6.921, -15.099], [-4.353, -0.288, -15.129], [-3.002, -4.015, -14.86], [1.462, -8.9, -14.68], [-0.458, -6.579, -14.675], [-6.229, 0.027, -14.659], [-4.448, -2.106, -14.633], [-1.861, 0.012, -14.61], [-0.568, -8.902, -14.373], [-2.416, -6.693, -14.322], [-0.048, -2.345, -14.31], [-4.576, -4.536, -14.256], [0.011, -4.177, -13.504], [-1.964, -4.097, -13.45], [1.333, -7.012, -13.203], [1.784, -8.711, -12.848], [-0.065, -5.959, -12.82], [-1.918, -5.826, -12.798], [-4.284, -2.229, -12.733], [-3.676, -4.125, -12.751], [-2.876, -10.868, -12.665], [1.612, -10.756, -12.727], [0.261, -1.687, -12.655], [-0.171, -8.919, -12.624], [-1.771, -1.751, -12.514], [-3.701, -6.155, -12.443], [-1.996, -8.502, -12.452], [-0.25, -10.886, -12.394], [-0.02, -5.57, -10.834], [-4.714, -2.721, -10.821], [-1.579, -2.724, -10.822], [1.601, -8.311, -10.729], [-3.234, -5.554, -10.653], [-6.333, -0.014, -10.629], [-1.609, -8.278, -10.603], [-0.003, -11.016, -10.514], [0.043, -3.681, -10.24], [-3.169, -3.676, -10.125], [-1.607, -6.419, -10.049], [-3.225, -9.223, -10.001], [1.525, -6.489, -10.005], [-4.787, -0.944, -9.992], [0.017, -9.152, -9.986], [-1.549, -0.876, -9.948], [0.014, -3.684, -8.227], [-3.174, -3.677, -8.169], [-1.593, -6.429, -8.115], [1.575, -6.447, -8.093], [-3.196, -9.202, -8.068], [-4.779, -0.935, -8.068], [0.004, -9.19, -8.06], [-1.579, -0.926, -8.053], [-1.572, -2.787, -7.485], [-4.78, -2.785, -7.483], [-3.192, -5.51, -7.48], [-0.008, -5.495, -7.472], [-1.598, -8.268, -7.443], [-3.189, 0.0, -7.435], [-3.172, -11.042, -7.416], [1.594, -8.279, -7.413], [-1.595, -8.276, -5.504], [-3.191, -5.519, -5.531], [-4.782, -2.772, -5.532], [1.595, -8.279, -5.487], [-0.002, -5.513, -5.528], [-1.588, -2.772, -5.534], [0.003, -11.046, -5.499], [0.004, 0.0, -5.489], [-3.184, -9.201, -4.853], [1.593, -6.432, -4.865], [0.003, -3.68, -4.863], [-0.002, -9.203, -4.857], [-1.595, -6.434, -4.867], [-3.185, -3.683, -4.87], [-4.778, -0.93, -4.862], [-1.592, -0.928, -4.864], [-3.188, -9.204, -2.917], [1.594, -6.443, -2.917], [0.0, -3.682, -2.917], [0.0, -9.204, -2.917], [-1.594, -6.443, -2.917], [-3.188, -3.682, -2.917], [-4.783, -0.92, -2.917], [-1.594, -0.92, -2.917], [-1.594, -8.284, -2.277], [-3.188, -5.522, -2.277], [-4.783, -2.761, -2.277], [1.594, -8.284, -2.277], [0.0, -5.522, -2.277], [-1.594, -2.761, -2.277], [0.0, -11.045, -2.277], [0.0, 0.0, -2.277], [-1.594, -8.284, -0.32], [-3.188, -5.522, -0.32], [-4.783, -2.761, -0.32], [1.594, -8.284, -0.32], [0.0, -5.522, -0.32], [-1.594, -2.761, -0.32], [0.0, -11.045, -0.32], [0.0, 0.0, -0.32], [-3.188, -9.204, 0.32], [1.594, -6.443, 0.32], [0.0, -3.682, 0.32], [0.0, -9.204, 0.32], [-1.594, -6.443, 0.32], [-3.188, -3.682, 0.32], [-4.783, -0.92, 0.32], [-1.594, -0.92, 0.32], [-3.188, -9.204, 2.277], [1.594, -6.443, 2.277], [0.0, -3.682, 2.277], [0.0, -9.204, 2.277], [-1.594, -6.443, 2.277], [-3.188, -3.682, 2.277], [-4.783, -0.92, 2.277], [-1.594, -0.92, 2.277], [-1.594, -8.284, 2.917], [-3.188, -5.522, 2.917], [-4.783, -2.761, 2.917], [1.594, -8.284, 2.917], [0.0, -5.522, 2.917], [-1.594, -2.761, 2.917], [0.0, -11.045, 2.917], [0.0, 0.0, 2.917], [-1.593, -8.286, 4.914], [-3.179, -5.495, 4.879], [-4.821, -2.752, 4.882], [1.612, -8.299, 4.906], [0.01, -5.577, 4.832], [-1.61, -2.764, 4.898], [-0.016, -11.036, 4.882], [0.021, 0.0, 4.898], [-3.174, -9.219, 5.533], [1.631, -6.447, 5.461], [-0.01, -3.716, 5.547], [0.007, -9.208, 5.537], [-1.604, -6.434, 5.48], [-3.24, -3.653, 5.499], [-4.771, -0.931, 5.562], [-1.598, -0.894, 5.453], [-1.564, -6.304, 7.487], [0.039, -9.141, 7.514], [-3.14, 0.073, 8.347], [1.617, -8.168, 8.073], [-1.764, -2.597, 7.952], [-3.313, -3.59, 7.511], [0.05, -5.131, 7.562], [-4.748, -0.892, 7.552], [-1.604, -0.824, 7.397], [-3.162, -5.409, 8.166], [-1.508, -8.152, 8.089], [-3.148, -9.185, 7.586], [1.64, -6.316, 7.463], [-0.338, -3.181, 8.993], [-6.369, -0.055, 8.108], [-4.805, -2.617, 8.42], [-1.777, -8.171, 9.993], [-0.896, -4.635, 10.076], [-3.308, -9.328, 10.133], [1.417, -7.3, 10.613], [-3.355, -11.31, 10.134], [-4.64, -2.677, 10.328], [0.479, -5.775, 10.282], [1.156, -9.192, 10.588], [-2.776, -5.038, 10.203], [-2.578, -6.766, 11.09], [-4.582, -4.522, 11.1], [-0.156, -2.133, 10.878], [-0.635, -9.022, 11.294], [1.102, -11.127, 10.985], [-2.072, -2.078, 11.358], [-0.773, -10.982, 11.497], [-3.291, -7.454, 12.53], [-0.233, -3.89, 11.551], [-3.923, -1.879, 11.843], [-2.755, -9.193, 11.859], [-2.594, -10.94, 12.006], [-2.11, -4.01, 11.981], [-0.162, -6.403, 12.224], [1.857, -8.775, 12.482], [-3.814, -3.591, 12.378], [-0.256, -0.555, 13.404], [-4.115, -6.086, 13.263], [-1.535, -1.689, 13.291], [0.356, -3.808, 13.289], [-2.089, -8.394, 13.437], [-0.207, -10.613, 13.447], [-3.496, -1.519, 13.66], [-2.033, -10.246, 13.662], [-1.617, -3.51, 13.619], [-4.683, -7.637, 13.847], [-0.064, -5.484, 13.704], [-3.658, -3.704, 14.136], [-5.444, -1.566, 14.264], [-1.806, -5.897, 14.13], [2.139, -10.365, 14.363], [0.105, -8.184, 14.258], [-1.199, -3.408, 15.371], [-3.087, -1.252, 15.415], [0.679, -5.598, 15.311], [-1.831, -10.055, 15.432], [-3.753, -7.816, 15.342], [-5.466, -0.697, 15.787], [-4.252, -9.44, 15.83], [-3.241, -3.104, 15.739], [0.363, -7.303, 15.758], [-1.284, -5.237, 15.694], [-5.184, -3.285, 16.228], [-0.788, -1.073, 16.286], [-3.319, -5.464, 16.162], [0.447, -9.888, 16.296], [-1.425, -7.654, 16.224], [-2.752, -2.998, 17.432], [-4.676, -0.727, 17.358], [-0.866, -5.121, 17.416], [-3.437, -9.526, 17.39], [1.021, -7.308, 17.387], [-3.897, -11.206, 17.784], [1.042, -9.072, 17.763], [-5.224, -2.349, 17.719], [-0.94, -6.908, 17.769], [-2.765, -4.943, 17.807], [-0.455, -2.797, 18.301], [-2.403, -0.568, 18.3], [-4.885, -4.978, 18.244], [-1.035, -9.381, 18.228], [-2.974, -7.11, 18.209]]}, "structure_relaxed_in_r2scan": {"lattice_angstrom": [[-6.377, 0.0, 0.0], [3.188, -11.045, 0.0], [-3.604, 2.382, 34.684]], "species": ["V", "V", "V", "V", "V", "H", "H", "H", "H", "H", "V", "V", "V", "V", "V", "N", "V", "H", "V", "V", "H", "V", "H", "V", "N", "H", "H", "V", "V", "V", "V", "N", "N", "N", "N", "N", "N", "N", "N", "Ga", "Ga", "Ga", "Ga", "Ga", "Ga", "Ga", "Ga", "N", "N", "N", "N", "N", "N", "N", "N", "Ga", "Ga", "Ga", "Ga", "Ga", "Ga", "Ga", "Ga", "N", "N", "N", "N", "N", "N", "N", "N", "Ga", "Ga", "Ga", "Ga", "Ga", "Ga", "Ga", "Ga", "N", "N", "N", "N", "N", "N", "N", "N", "Ga", "Ga", "Ga", "Ga", "Ga", "Ga", "Ga", "Ga", "N", "N", "N", "N", "N", "N", "N", "N", "Ga", "Ga", "Ga", "Ga", "Ga", "Ga", "Ga", "Ga", "N", "N", "N", "N", "N", "N", "N", "N", "Ga", "Ga", "Ga", "Ga", "Ga", "Ga", "Ga", "Ga", "N", "N", "N", "N", "N", "N", "N", "N", "Ga", "Ga", "Ga", "Ga", "Ga", "Ga", "Ga", "Ga", "N", "N", "Ga", "Ga", "Ga", "N", "Ga", "N", "N", "Ga", "Ga", "N", "N", "N", "Ga", "Ga", "N", "V", "V", "V", "N", "N", "N", "N", "N", "V", "V", "V", "V", "V", "N", "N", "H", "H", "V", "H", "V", "V", "V", "V", "H", "H", "V", "V", "V", "V", "V", "H", "H", "H", "H", "H", "V", "V", "V", "V", "V", "V", "V", "V", "V", "V", "H", "H", "H", "H", "H", "V", "V", "V", "V", "V", "V", "V", "V", "V", "V", "H", "H", "H", "H", "H", "V", "V", "V", "V", "V"], "cartesian_positions_angstrom": [[-0.636, -4.88, -15.407], [-2.517, -2.553, -15.272], [-3.114, -9.199, -15.166], [1.34, -6.981, -15.162], [-4.457, -0.396, -15.149], [-3.096, -4.181, -14.849], [1.332, -8.898, -14.737], [-0.56, -6.774, -14.666], [-6.317, -0.088, -14.717], [-4.543, -2.255, -14.646], [-2.028, -0.153, -14.617], [-0.721, -9.01, -14.337], [-2.604, -6.794, -14.302], [-0.124, -2.466, -14.326], [-4.694, -4.634, -14.262], [-0.137, -4.298, -13.524], [-2.102, -4.237, -13.438], [1.221, -7.157, -13.296], [1.693, -8.862, -12.975], [-0.137, -6.092, -12.888], [-2.05, -5.984, -12.773], [-4.247, -2.22, -12.749], [-3.812, -4.274, -12.728], [-2.906, -10.93, -12.88], [1.541, -10.923, -12.73], [0.233, -1.758, -12.698], [-0.215, -8.943, -12.638], [-1.763, -1.847, -12.522], [-3.913, -6.287, -12.408], [-2.102, -8.529, -12.465], [-0.294, -10.894, -12.326], [-0.019, -5.596, -10.822], [-4.72, -2.724, -10.829], [-1.58, -2.723, -10.787], [1.613, -8.272, -10.764], [-3.269, -5.561, -10.654], [-6.345, 0.011, -10.655], [-1.631, -8.272, -10.625], [-0.029, -10.998, -10.473], [0.043, -3.705, -10.26], [-3.182, -3.686, -10.138], [-1.633, -6.409, -10.067], [-3.238, -9.229, -10.009], [1.51, -6.475, -9.965], [-4.831, -0.944, -10.016], [0.013, -9.108, -10.013], [-1.549, -0.862, -9.984], [0.016, -3.691, -8.219], [-3.178, -3.683, -8.154], [-1.6, -6.434, -8.107], [1.572, -6.453, -8.053], [-3.2, -9.201, -8.057], [-4.786, -0.937, -8.064], [0.001, -9.184, -8.064], [-1.581, -0.923, -8.062], [-1.574, -2.784, -7.505], [-4.781, -2.785, -7.493], [-3.192, -5.511, -7.479], [-0.018, -5.498, -7.472], [-1.602, -8.27, -7.45], [-3.193, -0.001, -7.462], [-3.176, -11.046, -7.428], [1.591, -8.288, -7.409], [-1.596, -8.276, -5.498], [-3.191, -5.517, -5.52], [-4.783, -2.772, -5.528], [1.593, -8.28, -5.474], [-0.006, -5.511, -5.517], [-1.588, -2.769, -5.536], [0.001, -11.045, -5.506], [0.003, -0.0, -5.487], [-3.186, -9.202, -4.86], [1.591, -6.431, -4.87], [0.001, -3.677, -4.87], [-0.005, -9.206, -4.864], [-1.598, -6.435, -4.871], [-3.185, -3.68, -4.878], [-4.778, -0.93, -4.873], [-1.595, -0.927, -4.875], [-3.188, -9.204, -2.917], [1.594, -6.443, -2.917], [0.0, -3.682, -2.917], [0.0, -9.204, -2.917], [-1.594, -6.443, -2.917], [-3.188, -3.682, -2.917], [-4.783, -0.92, -2.917], [-1.594, -0.92, -2.917], [-1.594, -8.284, -2.277], [-3.188, -5.522, -2.277], [-4.783, -2.761, -2.277], [1.594, -8.284, -2.277], [0.0, -5.522, -2.277], [-1.594, -2.761, -2.277], [0.0, -11.045, -2.277], [0.0, 0.0, -2.277], [-1.594, -8.284, -0.32], [-3.188, -5.522, -0.32], [-4.783, -2.761, -0.32], [1.594, -8.284, -0.32], [0.0, -5.522, -0.32], [-1.594, -2.761, -0.32], [0.0, -11.045, -0.32], [0.0, 0.0, -0.32], [-3.188, -9.204, 0.32], [1.594, -6.443, 0.32], [0.0, -3.682, 0.32], [0.0, -9.204, 0.32], [-1.594, -6.443, 0.32], [-3.188, -3.682, 0.32], [-4.783, -0.92, 0.32], [-1.594, -0.92, 0.32], [-3.188, -9.204, 2.277], [1.594, -6.443, 2.277], [0.0, -3.682, 2.277], [0.0, -9.204, 2.277], [-1.594, -6.443, 2.277], [-3.188, -3.682, 2.277], [-4.783, -0.92, 2.277], [-1.594, -0.92, 2.277], [-1.594, -8.284, 2.917], [-3.188, -5.522, 2.917], [-4.783, -2.761, 2.917], [1.594, -8.284, 2.917], [0.0, -5.522, 2.917], [-1.594, -2.761, 2.917], [0.0, -11.045, 2.917], [0.0, 0.0, 2.917], [-1.577, -8.302, 4.878], [-3.188, -5.492, 4.854], [-4.846, -2.757, 4.892], [1.625, -8.291, 4.886], [-0.005, -5.536, 4.85], [-1.644, -2.749, 4.859], [-0.003, -11.033, 4.87], [0.037, -0.001, 4.879], [-3.161, -9.224, 5.535], [1.616, -6.432, 5.463], [-0.061, -3.699, 5.6], [0.031, -9.21, 5.549], [-1.615, -6.453, 5.452], [-3.257, -3.653, 5.512], [-4.751, -0.93, 5.583], [-1.586, -0.886, 5.468], [-1.623, -6.445, 7.393], [0.105, -9.174, 7.509], [-3.012, 0.021, 8.375], [1.68, -8.174, 8.104], [-1.482, -2.764, 7.772], [-3.226, -3.599, 7.502], [-0.017, -5.376, 7.795], [-4.661, -0.885, 7.564], [-1.522, -0.894, 7.391], [-3.121, -5.426, 8.123], [-1.486, -8.247, 8.057], [-3.115, -9.237, 7.542], [1.65, -6.32, 7.413], [-0.206, -2.951, 9.148], [-6.312, -0.096, 8.126], [-4.679, -2.595, 8.462], [-1.685, -8.144, 9.989], [-0.752, -4.513, 10.043], [-3.242, -9.288, 10.214], [1.509, -7.263, 10.616], [-3.26, -11.216, 10.154], [-4.487, -2.648, 10.385], [0.573, -5.739, 10.237], [1.239, -9.153, 10.664], [-2.625, -5.044, 10.157], [-2.447, -6.709, 11.072], [-4.486, -4.46, 11.105], [-0.023, -2.044, 10.997], [-0.551, -8.982, 11.33], [1.196, -11.09, 10.977], [-1.926, -2.057, 11.435], [-0.638, -10.952, 11.582], [-3.138, -7.35, 12.55], [-0.043, -3.821, 11.584], [-3.772, -1.848, 11.891], [-2.603, -9.124, 11.92], [-2.47, -10.872, 12.069], [-2.024, -4.0, 12.036], [-0.09, -6.37, 12.188], [1.988, -8.695, 12.511], [-3.771, -3.62, 12.445], [-0.174, -0.529, 13.39], [-4.023, -6.033, 13.267], [-1.429, -1.688, 13.389], [0.469, -3.815, 13.345], [-1.994, -8.339, 13.48], [-0.089, -10.542, 13.521], [-3.398, -1.575, 13.732], [-1.907, -10.227, 13.701], [-1.495, -3.673, 13.711], [-4.527, -7.593, 13.894], [0.156, -5.582, 13.746], [-3.527, -3.645, 14.196], [-5.375, -1.531, 14.229], [-1.669, -5.818, 14.161], [2.224, -10.323, 14.342], [0.229, -8.112, 14.267], [-1.071, -3.384, 15.452], [-2.987, -1.207, 15.473], [0.829, -5.56, 15.385], [-1.712, -10.022, 15.467], [-3.617, -7.78, 15.397], [-5.222, -0.775, 15.805], [-4.052, -9.465, 15.855], [-3.174, -3.22, 15.839], [0.577, -7.347, 15.815], [-1.179, -5.636, 15.848], [-5.08, -3.222, 16.272], [-0.641, -1.012, 16.289], [-3.18, -5.364, 16.224], [0.592, -9.829, 16.302], [-1.281, -7.55, 16.242], [-2.609, -2.9, 17.466], [-4.539, -0.664, 17.427], [-0.712, -5.067, 17.476], [-3.279, -9.493, 17.43], [1.19, -7.273, 17.461], [-3.68, -11.226, 17.829], [1.194, -9.099, 17.815], [-5.04, -2.325, 17.763], [-0.712, -7.437, 17.906], [-2.653, -5.201, 17.914], [-0.292, -2.743, 18.329], [-2.233, -0.504, 18.322], [-4.725, -4.922, 18.301], [-0.881, -9.291, 18.265], [-2.822, -7.08, 18.277]]}}], "notes_on_the_results": {"known_limit": "This design's search didn't favour stoichiometric faces.", "notes": ["in cells 2 and 3 one or more of the contact's atoms have at least four N neighbours, as in their nitride, which the mixed layer's thickness can miss; the barrier is that of this reacted interface", "in cells 1, 2 and 3 the two interfaces together hold much more N than the semiconductor's formula gives, as the search could add and remove atoms; a real contact with less N to draw on could have another barrier", "the chemical potentials given are in the middle of the range that the two crystals allow; the search could add or remove atoms at those, as if from a reservoir, and the interface energy includes what that gained; had the two crystals been their only source, with pure elements left over, the same cells would give about 0.6 J/m², or less if those elements reacted in turn", "in 2 of its 3 cells the two crystals have mixed, so the interface isn't abrupt: the barrier there is that of the mixed layer found, and not of the contact's own crystal and face, and the interface energy includes the heat of that reaction, as far as this thin cell and short search let it go"]}, "run_times": ["structure search with the learned potential PET-MAD, 8 runs (149 to 265 atoms): 558 to 1,405 s each on 16 vCPUs (AMD EPYC, Intel Xeon).", "r²SCAN relaxation in our DFT code, 3 runs (149 to 230 atoms): 240 to 961 s each on 16 vCPUs (AMD EPYC).", "r²SCAN single point in our DFT code (199 atoms): 1,522 s on 16 vCPUs (AMD EPYC).", "r²SCAN single point in our DFT code, 2 runs (149 to 230 atoms): 158 to 370 s each on 16 vCPUs (AMD EPYC)."]}